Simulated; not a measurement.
{"formula": "CuZn2TeO6", "space_group": "P2_1/c", "property": "band gap", "method": {"name": "HSE06, without phonons or spin–orbit coupling, but for the values that name the coupling", "program": "dft", "known_error": "In our tests on nine magnetic oxides of copper, HSE06's gap was always wider than the measured one, by 1.4 eV on average."}, "notes": ["Whether the gap is direct is judged in the zone of the magnetic cell, which is twice as large as the crystal's primitive cell and folds its bands.", "Excitations within a partly filled d shell can absorb light far below this gap.", "That is with the moments along c, and is only an estimate, since a magnet's band edges may be other states in the two methods.", "The remaining notes are on the crystal's structure and ground state.", "r²SCAN can choose the wrong magnetic order, or give one to a crystal that really has none."], "values": {"band_gap_eV": 3.34, "gap_type": "indirect", "least_direct_gap_eV": 3.47, "band_gap_with_spin_orbit_eV": 3.33, "sizes_of_the_largest_moments_within_atomic_spheres_μB": {"Cu": 0.74}}, "structure": {"cell": {"a": 4.964, "b": 5.069, "c": 9.835, "beta": 120.05}, "sites": [["Cu", "2a", 0, 0, 0], ["Zn", "4e", 0.252, 0.0357, 0.7349], ["Te", "2d", 0.5, 0, 0.5], ["O", "4e", 0.1561, 0.1138, 0.3031], ["O", "4e", 0.2362, 0.6925, 0.0542], ["O", "4e", 0.4185, 0.2059, 0.1053]], "relaxed_in": "r²SCAN", "starting_structure": "a calculated one from the Alexandria database"}, "ground_state": {"method": "r²SCAN", "program": "dft", "energy_above_hull_meV_per_atom": 33, "band_gap_eV": 1.61, "band_gap_with_spin_orbit_eV": 1.6, "magnetic_order": "antiferromagnetic"}, "notes_on_the_results": {"notes": ["The gap with spin–orbit coupling is HSE06's, less the 0.01 eV that the coupling takes from the gap in r²SCAN on this structure."]}, "run_times": {"this_property": ["HSE06 single point with band energies (40 atoms, 24 k-points, bands at 7 k-points, spin-polarised): 3.2 min on 32 vCPUs (AMD EPYC)."]}}